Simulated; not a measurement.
{"formula": "La4Au3Sn", "space_group": "Pmm2", "property": "orbital make-up of the electronic states", "method": {"name": "r²SCAN, with Löwdin's projections of the states", "program": "our DFT code", "known_error": "In our tests on 61 crystals, our DFT code and VASP agreed within 0.05 eV on a centre and 1 point on a share nine times in ten, but another choice of orbitals often changes a share by 10 to 60% of itself, and typically moves a centre by 0.1 eV, or by 0.3 for an early metal's d and 0.7 for a metal's p."}, "notes": ["Our DFT code projects the states on free atoms' orbitals, made orthogonal by Löwdin's method, and our own script averages over energy, so counts and shares are approximate.", "A shell's centre is the mean energy of the middle 80% of its filled states, over all its element's atoms, and its marks are the means around their 10% and 90% points. Its count includes its share of the bonds, so a formally empty shell has one too.", "Energies are from the Fermi level, and states are counted down to −12 eV, or −17 for La 5d, Sn 5s and Sn 5p. A shell may have gaps between its marks, so its centre is a mean and needn't be a level. Weight in a distant band can pull a mark far out, and the centre too.", "Densities of states are of both spins, and are converged to about 5%, except beside narrow peaks and in dips. Those at the Fermi level are averaged over about 0.1 eV, so beside a steep edge they take in its tail.", "The rest of the states lies in shells that aren't named, such as most elements' outer s, or in no orbital, as between the atoms. Most metals' empty p shells aren't projected on, so their neighbours' counts and shares take in part of that weight.", "The d shell of La is wide enough to take in part of the neighbours' states, so its weight in the filled states and at the Fermi level can be too high.", "The f shell of La is empty in the free atom, so its count is mixed in from other states, and its weight in the filled states and at the Fermi level depends much on the projection.", "These states are calculated without spin–orbit coupling, which would split Au 5d and Sn 5p."], "caution": "The crystal's structure or ground state is in some doubt; see the notes after the results.", "values": {"filled_shells": {"La 5d": {"electrons_per_atom": 2.1, "centre_eV": -2.11, "lower_mark_eV": -5.5, "upper_mark_eV": -0.2}, "La 4f": {"electrons_per_atom": 0.2, "centre_eV": -1.86, "lower_mark_eV": -5.2, "upper_mark_eV": -0.2}, "Au 5d": {"electrons_per_atom": 9.5, "centre_eV": -4.97, "lower_mark_eV": -5.6, "upper_mark_eV": -4.3}, "Sn 5s": {"electrons_per_atom": 1.4, "centre_eV": -7.21, "lower_mark_eV": -7.9, "upper_mark_eV": -4.1}, "Sn 5p": {"electrons_per_atom": 3.0, "centre_eV": -1.77, "lower_mark_eV": -4.4, "upper_mark_eV": -0.6}}, "states_at_the_fermi_level_per_eV_per_atom": 0.86, "mean_states_per_eV_per_atom_in_ranges_from_the_fermi_level": {"−1.5 to 0 eV": 0.66, "−0.3 to 0 eV": 0.75, "0 to 0.3 eV": 0.99, "0 to 1.5 eV": 1.12}, "shares_at_the_fermi_level_percent": {"La 5d": 63, "La 4f": 7, "Sn 5p": 6, "Au 5d": 3, "the rest": 21}, "states_at_the_fermi_level_per_eV_per_atom_of_its_element": {"La 5d": 1.08, "La 4f": 0.11, "Au 5d": 0.067, "Sn 5s": 0.025, "Sn 5p": 0.44}}, "structure": {"cell": {"a": 4.24, "b": 4.735, "c": 11.578}, "sites": [["La", "1a", 0, 0, 0], ["La", "1b", 0, 0.5, 0.2857], ["La", "1c", 0.5, 0, 0.5083], ["La", "1d", 0.5, 0.5, 0.7718], ["Au", "1a", 0, 0, 0.7259], ["Au", "1b", 0, 0.5, 0.5579], ["Au", "1c", 0.5, 0, 0.2341], ["Sn", "1d", 0.5, 0.5, 0.0625]], "relaxed_in": "r²SCAN", "starting_structure": "a calculated one from the Alexandria database"}, "ground_state": {"method": "r²SCAN", "program": "our DFT code", "energy_above_hull_meV_per_atom": 45, "magnetic_order": "ferromagnetic", "kind_of_order_is_decided_in_this_method": false}, "notes_on_the_results": {"notes": ["Within 1.5 eV of the Fermi level the density of states, per eV and atom and averaged over about 0.1 eV, is highest (1.46) at the upper end of that range. Within 1.5 eV of the Fermi level it is lowest (0.49) at −0.95 eV.", "The remaining notes are on the crystal's structure and ground state.", "The magnetic order is undecided, since the lowest states are too close to rank with confidence. DFT often gives a metal weak moments that the real one lacks, so this one's may not be real."]}, "run_times": {"this_property": ["Our DFT code, r²SCAN single point with density of states, 2 runs (8 atoms, 1,344-point k-mesh for the density of states, spin-polarised): 2.4 min (216 k-points) and 4.5 min (715 k-points) on 16 vCPUs (AMD EPYC)."]}}